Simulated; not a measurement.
{"conductor": "Mo (bcc)", "space_group": "Im-3m (229)", "shape": "a free-standing wire along [100]", "atoms_in_the_bare_cut's_repeat": "Mo16", "nominal_diameter_nm_at_r²SCAN's_lattice": 1.01, "series": ["The wires of Mo (bcc) along [100]"], "about": "The ballistic conductance counts the channels that are open along the current, with the atoms at rest. It's the most that this perfect periodic structure could pass, with ideal contacts, and isn't a resistivity: a real line conducts far less once it's longer than a mean free path, and roughness can scatter its surface's states most.", "method": "Plane-wave PAW DFT in VASP, in r²SCAN, PBEsol, RPBE and PBEsol+SOC, at 450 eV, with the datasets Mo_pv, about 11 Å of vacuum and no dipole correction. The structure is r²SCAN's, and in PBEsol and RPBE it's scaled evenly to that method's own bulk volume, without being relaxed again. PBEsol+SOC adds spin–orbit coupling to PBEsol's converged potential, without further self-consistency. The self-consistent run, which gives the work function, has a Gaussian smearing of 0.06 eV, and k-points that span 60 Å or more. In its fixed potential we took the bands and their slopes at 56 k-points in r²SCAN, on a mesh that is 3 times as fine near the Fermi level. Our own script then continued each level linearly across its cell of that mesh, found the chemical potential at 300 K, and averaged the number of open channels over the electrons' energies. The bulk's values are calculated likewise, along the same direction. The nominal diameter and cross-section are those of a cylinder that holds the conductor's atoms at the bulk's mean volume for an atom. The excess energy is at 0 K, over as much of the bulk crystal as its atoms make. 1 fΩ m² is 10⁻¹⁵ Ω m², and one quantum is 77.5 µS.", "structure_found_by": "Of the round cuts of about this diameter through the crystal, we took the one that breaks the fewest bonds for its girth, by a count of bonds and not by DFT. It keeps r²SCAN's bulk lattice along its axis, in the shortest repeat. PBEsol relaxed all its atoms, both as cut and from a shaken start with no symmetry. The shaken one ended no lower, to within 6 meV, so r²SCAN then relaxed the other. Longer repeats and other packings weren't searched, so it needn't be the lowest form, and a real wire might reconstruct or break up. r²SCAN's relaxation has 0.1 eV of smearing, and k-points that span 40 Å or more. With those it also tried a start with parallel moments and one with mixed signs. No moment of 0.1 μB stayed that lowers the cell by 3 meV, so the final runs start with no spin. r²SCAN was also searched again with its final run's settings, from parallel and mixed moments, and the lowest settled state is taken if it's over 3 meV lower, in that method alone and with no further relaxation.", "tests": "Our sums gave free electrons' exact conductance within 1% in one, two and three dimensions, but they can miscount at a node or a small gap, usually upwards, unless the mesh there is very fine. Several metals' bulk conductances are within about 1% of those that a second code, our DFT code, gave by another method, and CoSi's and CuAl2's within 3%. A finer mesh moved most tested bulks' by at most about 1%. In six wires, of Cu, Ru, Mo, NiAl, CoSi and NbAs, a cutoff of 600 eV, 5 Å more vacuum or denser k-points in the self-consistent run moved r²SCAN's conductance by at most 1.3%, its excess energy by 0.2% and its work function by 0.09 eV (2%). Two other settings matter more. ", "lab_check": "The conductance hasn't been checked against measurements. The work functions missed our check, on 24 clean faces of ten elements, in films of 1.5 nm or more, against Derry, Kern and Worth's recommended values (as arXiv:1902.07811 quotes them). On average r²SCAN's were 0.28 eV (5.9%) off, PBEsol's 0.20 eV (4.2%) and RPBE's 0.41 eV (8.7%), mostly too low, where our mark was 5%. Their changes between faces were 38 to 43% off, against a mark of 35%, though about 89% had the right sign.", "results": {"r²SCAN": {"ballistic_conductance_along": {"[100]": {"in_quanta_of_2e2_over_h": 14.2, "per_area_of_the_cross_section_per_fOhm_m2": 1.39, "the_bulk's_per_fOhm_m2": 1.23, "over_the_bulk's": 1.13, "quanta_with_the_chemical_potential_shifted_by_eV": {"-0.2": 10.2, "-0.1": 14.4, "+0.1": 14.0, "+0.2": 16.6}, "conductivity_over_the_bulk's_if_all_states_had_one_lifetime": 0.712}}, "density_of_states_at_the_chemical_potential_per_eV_and_atom_of_the_conductor": 1.13, "the_bulk's_density_of_states": 0.543, "work_function_eV": 4.04, "excess_energy_eV_per_atom": 1.253, "excess_energy_per_nominal_surface_J_m2": 3.22}, "PBEsol": {"lengths_scaled_by": 0.992, "ballistic_conductance_along": {"[100]": {"in_quanta_of_2e2_over_h": 14.7, "per_area_of_the_cross_section_per_fOhm_m2": 1.45, "the_bulk's_per_fOhm_m2": 1.31, "over_the_bulk's": 1.11, "quanta_with_the_chemical_potential_shifted_by_eV": {"-0.2": 9.98, "-0.1": 13.0, "+0.1": 12.5, "+0.2": 16.1}, "conductivity_over_the_bulk's_if_all_states_had_one_lifetime": 0.727}}, "density_of_states_at_the_chemical_potential_per_eV_and_atom_of_the_conductor": 0.992, "the_bulk's_density_of_states": 0.584, "work_function_eV": 4.12, "excess_energy_eV_per_atom": 1.273, "excess_energy_per_nominal_surface_J_m2": 3.32}, "RPBE": {"lengths_scaled_by": 1.0062, "ballistic_conductance_along": {"[100]": {"in_quanta_of_2e2_over_h": 14.5, "per_area_of_the_cross_section_per_fOhm_m2": 1.39, "the_bulk's_per_fOhm_m2": 1.25, "over_the_bulk's": 1.12, "quanta_with_the_chemical_potential_shifted_by_eV": {"-0.2": 10.0, "-0.1": 11.8, "+0.1": 13.6, "+0.2": 16.4}, "conductivity_over_the_bulk's_if_all_states_had_one_lifetime": 0.707}}, "density_of_states_at_the_chemical_potential_per_eV_and_atom_of_the_conductor": 1.14, "the_bulk's_density_of_states": 0.602, "work_function_eV": 3.88, "excess_energy_eV_per_atom": 1.096, "excess_energy_per_nominal_surface_J_m2": 2.78}, "PBEsol+SOC": {"lengths_scaled_by": 0.992, "ballistic_conductance_along": {"[100]": {"in_quanta_of_2e2_over_h": 13.5, "per_area_of_the_cross_section_per_fOhm_m2": 1.34, "the_bulk's_per_fOhm_m2": 1.3, "over_the_bulk's": 1.03, "quanta_with_the_chemical_potential_shifted_by_eV": {"-0.2": 9.81, "-0.1": 11.8, "+0.1": 11.8, "+0.2": 15.9}, "conductivity_over_the_bulk's_if_all_states_had_one_lifetime": 0.63}}, "density_of_states_at_the_chemical_potential_per_eV_and_atom_of_the_conductor": 0.999, "the_bulk's_density_of_states": 0.583}}, "agreement_on_the_conductance_per_area": {"[100]": {"range_across_methods_as_percent_of_their_mean": 8, "it_is": "within 3% of the bulk's in at least one method"}}, "inside_the_wire": {"about": "In r²SCAN. The shares of the conductance along [100] weigh each state by its projections on the atoms' spheres, which favour d orbitals.", "a_bond_joins_atoms_of_the_ideal_cut_within_A": 3.28, "percent_of_the_bulk's_bonds_lost": 27, "mean_change_in_a_bond's_length_percent": -2.4, "widest_distance_across_between_nuclei_A": 8.9, "percent_of_atoms_that_lost_a_bond": 75, "percent_of_the_conductance_on_those": 85}, "structure_in_r²SCAN": {"repeat_A": [[3.1541, 0.0, 0.0]], "currents'_directions": {"[100]": [1.0, 0.0, 0.0]}, "atoms_A": [["Mo", 0.0, 4.026, 7.778], ["Mo", 1.577, 4.026, 9.975], ["Mo", 1.577, 6.224, 7.778], ["Mo", 0.0, 6.224, 9.975], ["Mo", 1.577, 1.854, 7.756], ["Mo", 1.577, 4.003, 5.606], ["Mo", 0.0, 1.854, 9.998], ["Mo", 0.0, 6.247, 5.605], ["Mo", 0.0, 4.003, 12.148], ["Mo", 1.577, 6.247, 12.148], ["Mo", 0.0, 8.396, 7.756], ["Mo", 1.577, 8.396, 9.998], ["Mo", 0.0, 1.988, 5.739], ["Mo", 1.577, 1.988, 12.014], ["Mo", 1.577, 8.261, 5.739], ["Mo", 0.0, 8.262, 12.014]]}, "run_times": ["r²SCAN relaxation of a bulk crystal, in VASP, 2 runs (1 atoms): 13 to 24 s each on 16 vCPUs (AMD EPYC).", "r²SCAN bands of a bulk crystal, in VASP (1 atoms): 185 s on 16 vCPUs (AMD EPYC).", "PBEsol relaxation of a bulk crystal, in VASP, 2 runs (1 atoms): 6 to 12 s each on 16 vCPUs (AMD EPYC).", "PBEsol bands of a bulk crystal, in VASP (1 atoms): 104 s on 16 vCPUs (AMD EPYC).", "RPBE relaxation of a bulk crystal, in VASP, 2 runs (1 atoms): 9 to 10 s each on 16 vCPUs (AMD EPYC).", "RPBE bands of a bulk crystal, in VASP (1 atoms): 79 s on 16 vCPUs (AMD EPYC).", "PBEsol bands with spin–orbit coupling of a bulk crystal, in VASP (1 atoms): 336 s on 16 vCPUs (AMD EPYC).", "PBEsol relaxation of a wire, in VASP, 2 runs (16 atoms): 217 to 368 s each on 32 vCPUs (AMD EPYC, Intel Xeon).", "r²SCAN relaxation of a wire, in VASP (16 atoms): 427 s on 32 vCPUs (AMD EPYC).", "r²SCAN single point of a wire, in VASP, 4 runs (16 atoms): 409 to 1,528 s each on 32 vCPUs (AMD EPYC).", "r²SCAN bands of a wire, in VASP (16 atoms): 1,526 s on 32 vCPUs (AMD EPYC).", "r²SCAN single point of a bulk crystal, in VASP (1 atoms): 33 s on 16 vCPUs (AMD EPYC).", "PBEsol bands of a wire, in VASP (16 atoms): 562 s on 32 vCPUs (AMD EPYC).", "PBEsol single point of a bulk crystal, in VASP (1 atoms): 22 s on 16 vCPUs (AMD EPYC).", "RPBE bands of a wire, in VASP (16 atoms): 618 s on 32 vCPUs (AMD EPYC).", "RPBE single point of a bulk crystal, in VASP (1 atoms): 13 s on 16 vCPUs (AMD EPYC).", "PBEsol bands with spin–orbit coupling of a wire, in VASP (16 atoms): 3,943 s on 32 vCPUs (AMD EPYC)."]}